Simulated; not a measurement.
{"formula": "BiAlRuO6", "space_group": "P4_2nm", "property": "lattice thermal conductivity", "of": {"temperature_K": 300}, "method": {"name": "the phonons' Boltzmann equation with three-phonon, four-phonon and isotope scattering but none by spins, and wave-like tunnelling between branches, on forces from r²SCAN", "program": "The DFT code, phono3py 4.13 and FourPhonon 1.3, with our own scripts for the force constants", "known_error": "In our test of r²SCAN near 300 K on 44 crystals that are bonded in three dimensions, it lay typically 13% above single crystals' measured values and 50% above polycrystals', and one in ten was off by a factor of 2. None of those was a metal or a magnet, or held hydrogen."}, "notes": ["The conductivity is a mean over directions, for the perfect lattice as it is at 0 K, whether or not that survives to this temperature.", "The force constants were fitted to the forces in 40 randomly displaced supercells, with Born charges found by perturbation theory with PBEsol+U, on the crystal as relaxed in that, with a U of 3.5 eV on Ru.", "The forces are those of the antiferromagnetic state that was calculated, at 0 K. Heat that the spins carry is left out, and so is their scattering of phonons. That scattering would lower the lattice's part, above all where the spins are disordered. In our test at 300 K, MnF₂, MnO and MnTe, and NiO and Fe₂O₃ with a U, came out at 0.7 to 1.4 times their measured conductivities, but Cr₂O₃ at 3.4 times.", "The strongest bonds set the cubic forces' share, which says little of a loosely held atom.", "The carriers' medians are weighted by the heat that each mode carries, and that of the free path needn't be the product of the other two. These medians follow whichever modes still carry the heat, so more scattering can raise them.", "Branches are counted from the lowest at each wavevector.", "The phonons' mesh has 405 wavevectors, and a listed mode's share of the heat is that of all its equivalent wavevectors together. The modes nearest Γ also stand for the longer waves that the mesh misses, so their shares, and those of the lowest frequencies, depend on the mesh.", "Tunnelling between branches is in the conductivity, and is left out of the shares of the heat and of the medians.", "The crystal is taken as perfectly ordered, and any mixing of its elements on one kind of site, as in a solid solution, would usually lower the conductivity, and greatly if their masses differ widely.", "The heat capacity and the diffusivity too are the vibrations' alone.", "Wavevectors q are in the reciprocal axes of the conventional cell.", "The vibrations are calculated without spin–orbit coupling, which can shift them with such heavy atoms.", "The remaining notes are on the crystal's structure and ground state.", "The magnetic orders were compared without spin–orbit coupling, which is strong on Ru, and can change which is lowest.", "r²SCAN can choose the wrong magnetic order, or give one to a crystal that really has none."], "caution": "The crystal's structure or ground state is in some doubt; see the notes after the results.", "structure": {"cell": {"a": 4.628, "c": 9.343}, "sites": [["Bi", "2a", 0, 0, 0], ["Al", "2a", 0, 0, 0.3321], ["Ru", "2a", 0, 0, 0.6661], ["O", "4c", 0.177, 0.177, 0.4933], ["O", "4c", 0.1995, 0.1995, 0.1801], ["O", "4c", 0.2031, 0.2031, 0.82]], "relaxed_in": "r²SCAN", "starting_structure": "a calculated one from the Alexandria database"}, "values": {"conductivity_W_per_m_K": 12, "conductivity_by_axis_W_per_m_K": {"a": 11, "b": 11, "c": 14}, "isotopically_pure_conductivity_W_per_m_K": 12, "conductivity_in_100_nm_grains_W_per_m_K": 6.5, "frequency_below_which_heat_is_carried_in_100_nm_grains_cm-1": {"50%": 93, "90%": 268}, "percent_of_heat_by_the_lowest_three_branches_in_100_nm_grains": 55, "lattice_thermal_diffusivity_mm2_per_s": 4.4, "isochoric_heat_capacity_MJ_per_m3_K": 2.75, "heat_carriers": {"median_free_path_nm": 81, "median_speed_km_per_s": 3.3, "median_lifetime_ps": 21, "percent_of_heat_capacity_that_carries_half_the_heat": 0.59}, "frequency_below_which_heat_is_carried_cm-1": {"50%": 65, "90%": 187}, "percent_of_heat_by_frequency_cm-1": {"0 to 50": 30, "50 to 100": 42, "100 to 150": 15, "150 to 200": 4, "200 to 250": 3, "250 to 300": 2, "over 300": 4}, "percent_of_heat_by_branch": {"1": 32, "2": 18, "3": 23, "4": 4, "5": 8, "6": 2, "7 to 54": 13}, "modes_that_carry_the_most_heat": [{"branch": 3, "at": "q = (0, 0, 1/5)", "equivalent_wavevectors": 2, "frequency_cm-1": 55, "speed_km_per_s": 7.5, "lifetime_ps": 98, "percent_of_heat": 7.9}, {"branch": 1, "at": "q = (1/9, 0, 0)", "equivalent_wavevectors": 4, "frequency_cm-1": 31, "speed_km_per_s": 3.7, "lifetime_ps": 130, "percent_of_heat": 6.0}, {"branch": 3, "at": "q = (1/9, 0, 1/5)", "equivalent_wavevectors": 8, "frequency_cm-1": 72, "speed_km_per_s": 6.2, "lifetime_ps": 26, "percent_of_heat": 5.5}, {"branch": 1, "at": "q = (1/9, 0, 1/5)", "equivalent_wavevectors": 8, "frequency_cm-1": 39, "speed_km_per_s": 3.5, "lifetime_ps": 57, "percent_of_heat": 3.6}, {"branch": 1, "at": "q = (1/9, 1/9, 1/5)", "equivalent_wavevectors": 8, "frequency_cm-1": 38, "speed_km_per_s": 3.0, "lifetime_ps": 85, "percent_of_heat": 3.6}, {"branch": 3, "at": "q = (1/9, 0, 0)", "equivalent_wavevectors": 4, "frequency_cm-1": 46, "speed_km_per_s": 5.5, "lifetime_ps": 33, "percent_of_heat": 3.3}, {"branch": 1, "at": "q = (0, 0, 1/5)", "equivalent_wavevectors": 2, "frequency_cm-1": 27, "speed_km_per_s": 3.7, "lifetime_ps": 140, "percent_of_heat": 2.7}, {"branch": 2, "at": "q = (0, 0, 1/5)", "equivalent_wavevectors": 2, "frequency_cm-1": 27, "speed_km_per_s": 3.7, "lifetime_ps": 140, "percent_of_heat": 2.7}], "heat_capacity_weighted_anharmonic_linewidth_percent_of_frequency": 1.2, "cubic_forces_at_classical_thermal_displacements_percent_of_harmonic": 13, "four_phonon_percent_of_heat_carrying_phonons_scattering": 3, "tunnelling_percent_of_conductivity": 3}, "ground_state": {"method": "r²SCAN", "program": "dft", "energy_above_hull_meV_per_atom": 53, "magnetic_order": "antiferromagnetic"}, "notes_on_the_results": {"notes": ["The conductivity would be 3% higher without four-phonon scattering, and unchanged in the relaxation-time approximation.", "Our own correction for the longest sound waves, which phono3py's mesh samples poorly, gives 17% of the conductivity.", "The grains' walls are taken to scatter every phonon. The conductivity in grains includes 0.31 W/(m K) of tunnelling, which was calculated again with the walls' scattering added to the modes' widths.", "By the fitted force constants, the lowest optical mode at Γ is 88 cm⁻¹, moving the atoms mostly perpendicular to c, with 86% of its kinetic energy on Bi; and the lowest mode of the waves that double the cell, at Z, is 58 cm⁻¹, moving the atoms mostly perpendicular to c, with 65% of its kinetic energy on Bi, 17% on Ru and 14% on O. A mode can be low because its atoms are heavy, so these shares needn't show which atom is held most loosely.", "A separate calculation of its harmonic spectrum, by frozen waves, found no imaginary mode at its own wavevectors.", "The remaining notes are on the crystal's structure and ground state.", "The ground state's band edges weren't searched for again with spin–orbit coupling, so its gap with that may be too wide.", "Without a U, the gap in r²SCAN of a compound with moments on an open d shell can be several times too narrow."]}, "run_times": {"this_property": ["Drawing of randomly displaced supercells: 4 s on 4 vCPUs (AMD EPYC).", "r²SCAN single point, 44 runs (spin-polarised): from 31 s (108 atoms, 2×2×2 k-mesh) to 5.7 min (180 atoms, 6 k-points) on 16 vCPUs, summing to 96 min.", "PBEsol+U single point, 2 runs (36 atoms, 32 k-points, spin-polarised): 32 to 38 s each on 4 vCPUs (Intel Xeon).", "PBEsol+U single point, 2 runs (36 atoms, spin-polarised): 17 s (100 k-points) and 27 s (128 k-points) on 16 vCPUs (Intel Xeon).", "PBEsol+U search for the lowest filling of the orbitals (36 atoms, 9 k-points, spin-polarised, light settings): 53 s on 4 vCPUs (Intel Xeon).", "PBEsol+U relaxation (36 atoms, 75 k-points, spin-polarised, 6 steps): 15 s on 16 vCPUs (AMD EPYC).", "PBEsol+U single point with band energies, 2 runs (36 atoms, 100 k-points, spin-polarised): 23 s (bands at 35 k-points) and 35 s (bands at 11 k-points) on 16 vCPUs.", "PBEsol+U DFPT permittivity and Born charges with their ground state (36 atoms, 75 k-points, further k-points of its own for the field's response, spin-polarised): 93 s on 16 vCPUs (AMD EPYC).", "phono3py and FourPhonon, phonon Boltzmann transport with three-phonon scattering and randomly sampled four-phonon processes, after a fit of force constants to given forces (18 atoms, 405 three-phonon q-points): 3.5 min on 16 vCPUs (Intel Xeon).", "Together these used 28 vCPU-hours."]}}